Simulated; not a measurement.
{"material": "amorphous SiO₂/largely crystalline HfO₂ with an oxide layer of 50% B and 50% Ba, at 10.9×10¹⁴ cations/cm²", "family": "thinner and thicker dipole layers between amorphous silica and largely crystalline hafnia", "design": {"dopant": "B", "codopant": "Ba", "share": 50, "cations": 12}, "added_cations_1e14_per_cm2": {"B": 5.44, "Ba": 5.44}, "method": "Learned potentials made this structure. NEP89 quenched the two films, and PET-MAD relaxed them, and then, with every mass set to 25 u, melted the middle of the stack at 5000 K, held it at 3200 K for 4.5 ps, cooled it to 1400 K in 9 ps and then to 100 K, and relaxed it. r²SCAN at 500 eV (PAW, Γ point, dipole correction) then relaxed it for up to 12 steps, towards 0.12 eV/Å. Atoms tagged 0 stayed where the potentials put them, and those tagged 2 moved as one body. The undoped stacks' and crystalline oxides' values were calculated beforehand in the DFT code, with the same PAW files. A threshold shift is the vacuum step of a blank, which is the same stack with a layer of HfO₂, less this stack's. The blank's layer has as many cations as this one. What HSE06 adds to the blank is taken from a blank with eight. No cell was tested for whether bonds still join the silica to the hafnia.", "check_against_measurements": "At this dose the method failed its check. With La, Al and Y, mean shifts from the blank were 0.37 V off, where predicting no shift gives 0.29, though the three came out in the measured order. From the stack with no layer, which wasn't the check's zero, they were 0.20 V off. The measured values were interpolated or scaled from other doses, and the other elements and quantities are unchecked at this one. No measured shift was compared for B. No measured shift was compared for Ba.", "limits": "There is no silicon channel, gate metal or fixed charge, and the layer was put at the interface by hand. The potentials have no explicit long-range electrostatics. PET-MAD's energies favour large dipoles more than r²SCAN's do, so it probably exaggerates differences between layers. The slab's free faces can set its gap. The melt's height is fixed by an assumed volume for each oxide, which the added thickness mostly repeats.", "note": "This is one small glass. Its step scatters from glass to glass by 0.6 to 1.2 V, depending on the layer, so only the mean of many is a prediction. A state's shares are as the DFT code divides it among the atoms, and another division would give other shares.", "zero_of_the_shifts": "The blank only adds HfO₂ to HfO₂, which should shift nothing, yet its vacuum step lies 0.41 ± 0.05 V from that of the stack with no layer, for an unknown cause. So the zero of these shifts is unsure by about that much, and those from the blank were mostly more negative than the measured ones.", "threshold_shift_of_all_cells_V": {"mean": -1.171, "standard_error": 0.091, "cells": 126, "mean_from_the_stack_with_no_layer": -0.758}, "r2SCAN": {"vacuum_step_hafnia_less_silica_eV": 0.105, "slab_gap_eV": 4.055, "highest_filled_state_shares": {"O": 0.95, "Si": 0.0, "Hf": 0.05, "Ba": 0.0, "B": 0.0}, "lowest_empty_state_shares": {"O": 0.73, "Si": 0.23, "Hf": 0.0, "Ba": 0.03, "B": 0.01}, "threshold_shift_V": -1.944, "largest_force_left_eV_per_angstrom": 0.974, "dopants": {"B": {"effective_coordination_number": 2.75, "oxygen_bond_angstrom": 1.352, "share_of_its_oxygens_on_Si": 0.31, "share_of_its_oxygens_on_Hf": 0.5}, "Ba": {"effective_coordination_number": 5.76, "oxygen_bond_angstrom": 2.705, "share_of_its_oxygens_on_Si": 0.3, "share_of_its_oxygens_on_Hf": 0.61}}, "Si_O_Si_bridges": 44, "oxygens_on_one_Si": 8, "O_O_bonds": 0}, "structure_from_the_learned_potentials": {"cell_angstrom": [10.5, 10.5, 31.0], "elements": "O O O O O Si Si O O O O O O O Si O O Si O O O Si Si Si Si O O Si O O O Si O Si O O O O O O O Si O O O Si O Si O O Si Si O O Si O Si O O Si Si O O O Si O Si O O Si O Si O O O O Hf Hf O Hf Hf O O O O O O O O Hf O O Hf Hf O Hf O Hf Hf O O O Hf O Hf Hf O Hf O Hf O O O O Hf O Hf Hf O Hf O Hf O Hf O O O O O O O O O O O O O O O Hf Hf Hf O O Ba Ba O Ba O O B O B O O B O Ba O O O Ba O O O O B B Ba O B", "tags": "000100001100000111100001011101001111100100100110101111101101001110011110211212212211111222212122211111211222112122121222111211122212112221212112111111111111111111111111111", "positions_angstrom": [[8.595, 2.858, 5.472], [7.49, 2.323, 7.782], [4.572, 2.184, 8.066], [4.232, 2.537, 17.562], [8.938, 7.068, 8.723], [7.246, 3.088, 6.373], [4.482, 1.883, 6.477], [7.182, 4.684, 6.656], [5.565, 4.197, 11.204], [1.998, 10.273, 10.57], [0.291, 10.341, 8.136], [3.583, 8.041, 6.02], [9.866, 8.601, 6.43], [5.073, 6.066, 6.584], [10.054, 2.414, 6.074], [10.246, 4.562, 11.874], [3.439, 9.752, 15.026], [4.759, 1.624, 9.577], [3.662, 2.286, 10.582], [5.875, 2.416, 5.793], [7.478, 7.368, 6.622], [3.532, 6.531, 6.624], [8.811, 2.454, 8.704], [8.531, 7.623, 12.264], [6.568, 6.095, 7.159], [8.963, 3.667, 9.713], [3.549, 4.888, 10.045], [3.681, 2.343, 12.224], [2.935, 6.519, 8.145], [3.643, 7.752, 13.451], [10.207, 0.818, 5.736], [3.209, 9.513, 6.608], [1.908, 6.355, 12.138], [1.636, 0.078, 12.142], [1.639, 9.235, 13.07], [2.838, 1.02, 12.699], [8.992, 1.147, 9.573], [2.65, 5.409, 5.81], [6.499, 6.269, 8.78], [7.787, 3.332, 12.09], [4.184, 0.282, 6.232], [2.167, 3.931, 6.351], [0.994, 5.726, 9.846], [8.343, 9.506, 8.249], [10.048, 2.59, 7.684], [7.718, 6.753, 9.778], [6.249, 1.968, 10.148], [9.527, 10.202, 9.146], [8.003, 5.591, 10.849], [0.786, 3.398, 5.648], [2.514, 8.627, 14.294], [3.297, 7.165, 11.958], [9.76, 9.58, 10.601], [4.582, 0.011, 9.873], [0.528, 5.946, 11.386], [2.064, 4.099, 7.986], [3.249, 9.564, 9.8], [3.462, 8.228, 10.738], [1.741, 9.798, 6.012], [8.784, 4.238, 11.188], [8.673, 8.107, 7.454], [3.147, 9.31, 8.21], [9.979, 7.101, 11.685], [7.743, 6.875, 13.406], [9.249, 10.395, 11.975], [3.262, 2.797, 5.947], [2.335, 5.307, 9.056], [7.546, 7.948, 10.902], [7.908, 0.702, 12.045], [6.355, 2.791, 11.537], [0.157, 0.715, 12.35], [0.245, 10.005, 6.546], [3.939, 2.718, 25.461], [6.871, 6.285, 18.273], [4.588, 4.81, 19.535], [1.498, 2.717, 25.522], [9.362, 1.016, 21.304], [2.647, 4.466, 25.096], [9.147, 7.966, 23.507], [5.206, 8.922, 16.588], [0.059, 6.216, 23.997], [9.188, 9.722, 25.458], [4.762, 6.21, 21.822], [2.793, 9.986, 21.041], [1.341, 6.929, 17.601], [5.23, 9.691, 21.89], [0.037, 2.775, 21.869], [9.187, 2.721, 25.46], [6.746, 2.719, 25.515], [2.646, 0.966, 25.095], [6.427, 0.969, 23.697], [3.094, 4.722, 15.731], [7.893, 4.468, 25.089], [3.762, 4.326, 21.379], [1.498, 9.715, 25.52], [0.06, 2.718, 23.992], [9.15, 0.975, 23.504], [1.178, 2.942, 19.868], [4.109, 0.992, 21.36], [5.089, 2.79, 21.902], [1.915, 4.821, 20.886], [10.469, 1.328, 19.695], [2.646, 7.965, 25.098], [1.825, 4.316, 18.393], [0.909, 6.08, 19.52], [5.308, 6.219, 23.987], [6.423, 4.469, 23.698], [7.894, 7.968, 25.09], [10.338, 9.66, 21.871], [3.641, 4.433, 17.558], [3.899, 0.969, 23.51], [4.858, 8.042, 19.811], [6.747, 6.219, 25.513], [3.94, 9.721, 25.467], [9.201, 8.052, 21.27], [3.898, 7.972, 23.51], [3.619, 8.189, 21.38], [7.896, 0.969, 25.087], [1.175, 0.968, 23.706], [0.062, 9.716, 23.991], [7.317, 4.974, 20.773], [9.044, 4.293, 21.396], [2.324, 1.528, 18.588], [5.309, 2.718, 23.989], [7.257, 7.767, 20.861], [6.444, 9.373, 18.004], [8.078, 2.492, 21.074], [1.173, 4.469, 23.71], [1.5, 6.216, 25.528], [3.942, 6.219, 25.464], [6.055, 7.033, 16.18], [6.747, 9.719, 25.515], [9.073, 5.124, 15.689], [10.036, 6.219, 21.808], [9.144, 4.474, 23.505], [3.896, 4.472, 23.508], [9.188, 6.218, 25.469], [8.203, 10.084, 20.46], [1.175, 7.963, 23.709], [6.338, 9.548, 19.989], [5.308, 9.719, 23.992], [6.058, 6.301, 20.126], [5.33, 0.798, 19.803], [6.424, 7.97, 23.698], [8.525, 7.78, 15.713], [1.241, 9.638, 19.038], [5.326, 2.082, 12.621], [5.208, 5.145, 14.305], [2.137, 7.401, 20.392], [1.628, 7.818, 15.378], [2.945, 0.316, 15.848], [2.776, 2.476, 21.001], [3.403, 1.49, 17.824], [8.969, 9.073, 12.951], [6.31, 9.465, 15.14], [6.178, 6.05, 17.145], [3.18, 3.65, 12.925], [1.25, 3.436, 14.711], [3.499, 7.69, 16.881], [1.983, 1.136, 15.562], [8.352, 2.976, 16.784], [6.732, 2.871, 18.916], [10.088, 4.402, 19.688], [3.694, 0.27, 17.055], [10.014, 7.608, 19.528], [4.548, 6.157, 11.773], [4.532, 5.035, 10.966], [2.19, 7.412, 16.676], [5.989, 9.785, 12.771], [5.616, 4.828, 16.9], [8.693, 4.063, 16.269]]}, "structure_after_r2SCAN": {"cell_angstrom": [10.5, 10.5, 31.0], "elements": "O O O O O Si Si O O O O O O O Si O O Si O O O Si Si Si Si O O Si O O O Si O Si O O O O O O O Si O O O Si O Si O O Si Si O O Si O Si O O Si Si O O O Si O Si O O Si O Si O O O O Hf Hf O Hf Hf O O O O O O O O Hf O O Hf Hf O Hf O Hf Hf O O O Hf O Hf Hf O Hf O Hf O O O O Hf O Hf Hf O Hf O Hf O Hf O O O O O O O O O O O O O O O Hf Hf Hf O O Ba Ba O Ba O O B O B O O B O Ba O O O Ba O O O O B B Ba O B", "tags": "000100001100000111100001011101001111100100100110101111101101001110011110211212212211111222212122211111211222112122121222111211122212112221212112111111111111111111111111111", "positions_angstrom": [[8.595, 2.858, 5.472], [7.49, 2.323, 7.782], [4.572, 2.184, 8.066], [5.418, 2.511, 17.252], [8.938, 7.068, 8.723], [7.246, 3.088, 6.373], [4.482, 1.883, 6.477], [7.182, 4.684, 6.656], [5.614, 4.184, 11.097], [2.039, 10.219, 10.638], [0.291, 10.341, 8.136], [3.583, 8.041, 6.02], [9.866, 8.601, 6.43], [5.073, 6.066, 6.584], [10.054, 2.414, 6.074], [10.274, 4.608, 11.862], [3.802, 9.94, 14.835], [4.763, 1.625, 9.587], [3.694, 2.299, 10.596], [5.875, 2.416, 5.793], [7.478, 7.368, 6.622], [3.532, 6.531, 6.624], [8.811, 2.454, 8.704], [8.61, 7.68, 12.229], [6.568, 6.095, 7.159], [8.979, 3.657, 9.718], [3.549, 4.885, 10.035], [3.701, 2.409, 12.253], [2.935, 6.519, 8.145], [3.83, 7.909, 13.298], [10.207, 0.818, 5.736], [3.209, 9.513, 6.608], [1.973, 6.422, 12.128], [1.689, 0.104, 12.2], [1.724, 9.335, 13.236], [2.866, 1.082, 12.71], [8.982, 1.142, 9.555], [2.65, 5.409, 5.81], [6.499, 6.269, 8.78], [7.8, 3.373, 12.083], [4.184, 0.282, 6.232], [2.167, 3.931, 6.351], [1.011, 5.733, 9.851], [8.343, 9.506, 8.249], [10.048, 2.59, 7.684], [7.723, 6.754, 9.781], [6.274, 1.94, 10.132], [9.527, 10.202, 9.146], [8.03, 5.596, 10.834], [0.786, 3.398, 5.648], [2.839, 8.776, 14.288], [3.392, 7.175, 11.913], [9.77, 9.596, 10.592], [4.59, 0.012, 9.857], [0.584, 5.977, 11.403], [2.064, 4.099, 7.986], [3.268, 9.551, 9.806], [3.52, 8.17, 10.634], [1.741, 9.798, 6.012], [8.83, 4.257, 11.189], [8.673, 8.107, 7.454], [3.147, 9.31, 8.21], [10.044, 7.153, 11.65], [7.872, 6.927, 13.388], [9.286, 10.45, 11.952], [3.262, 2.797, 5.947], [2.335, 5.307, 9.056], [7.578, 7.96, 10.89], [7.953, 0.768, 12.033], [6.386, 2.785, 11.508], [0.197, 0.713, 12.34], [0.245, 10.005, 6.546], [5.092, 2.87, 25.126], [7.98, 6.225, 17.938], [5.731, 4.918, 19.209], [2.65, 2.869, 25.187], [10.521, 1.159, 20.993], [3.799, 4.618, 24.761], [10.3, 8.118, 23.172], [5.961, 8.915, 16.768], [1.211, 6.368, 23.662], [10.34, 9.874, 25.123], [5.902, 6.37, 21.472], [3.896, 10.082, 20.847], [2.285, 6.566, 17.473], [6.362, 9.846, 21.535], [1.142, 2.914, 21.561], [10.34, 2.873, 25.125], [7.898, 2.871, 25.18], [3.798, 1.118, 24.76], [7.579, 1.121, 23.362], [4.134, 5.02, 15.674], [9.045, 4.62, 24.754], [4.927, 4.448, 21.106], [2.65, 9.867, 25.185], [1.213, 2.87, 23.656], [10.302, 1.127, 23.169], [2.382, 3.008, 19.64], [5.151, 1.148, 20.955], [6.245, 2.924, 21.523], [3.125, 4.937, 20.387], [11.655, 1.43, 19.382], [3.799, 8.117, 24.762], [2.962, 3.796, 17.881], [1.831, 6.281, 19.476], [6.461, 6.371, 23.652], [7.575, 4.621, 23.363], [9.046, 8.12, 24.754], [11.489, 9.827, 21.547], [4.763, 4.4, 17.383], [5.052, 1.121, 23.175], [5.952, 8.205, 19.374], [7.899, 6.371, 25.178], [5.092, 9.873, 25.132], [10.264, 8.291, 20.99], [5.05, 8.124, 23.175], [4.771, 8.315, 21.059], [9.048, 1.121, 24.752], [2.327, 1.12, 23.371], [1.214, 9.868, 23.656], [8.434, 5.117, 20.479], [10.15, 4.389, 21.075], [3.935, 1.445, 18.872], [6.461, 2.87, 23.653], [8.341, 7.91, 20.547], [7.662, 9.404, 17.71], [9.219, 2.612, 20.713], [2.325, 4.621, 23.375], [2.652, 6.368, 25.193], [5.095, 6.371, 25.129], [6.629, 7.032, 16.188], [7.9, 9.871, 25.18], [9.828, 5.588, 15.377], [11.198, 6.382, 21.398], [10.296, 4.626, 23.17], [5.048, 4.624, 23.172], [10.34, 6.37, 25.134], [9.344, 10.203, 20.202], [2.327, 8.115, 23.374], [7.48, 9.703, 19.698], [6.461, 9.871, 23.657], [7.205, 6.429, 19.792], [6.506, 0.934, 19.462], [7.577, 8.121, 23.363], [9.058, 8.116, 15.619], [2.396, 9.768, 18.79], [5.357, 2.123, 12.612], [5.967, 5.273, 14.061], [3.232, 7.559, 20.151], [2.178, 7.857, 15.443], [3.688, 0.433, 15.849], [3.804, 2.678, 21.073], [4.687, 1.475, 17.744], [9.018, 9.128, 12.92], [6.69, 9.456, 15.118], [7.157, 5.966, 16.893], [3.231, 3.738, 12.912], [1.975, 3.751, 15.364], [4.054, 8.082, 16.914], [2.76, 1.348, 15.912], [9.586, 3.374, 16.482], [7.902, 3.026, 18.558], [11.238, 4.481, 19.394], [4.7, 0.284, 16.876], [11.072, 7.9, 19.258], [4.617, 6.137, 11.73], [4.555, 5.014, 10.94], [2.9, 7.422, 16.635], [6.02, 9.876, 12.87], [6.787, 4.704, 16.56], [9.601, 4.51, 15.982]]}, "run_times": ["melt and quench of 2 cells with the learned potential PET-MAD, 64 runs (171 atoms): 2,115 to 7,243 s each on 4 vCPUs (AMD EPYC, Intel Xeon).", "r²SCAN relaxation, 126 runs (171 atoms): 145 to 894 s each on 16 vCPUs (AMD EPYC, Intel Xeon).", "HSE06 single point, 4 runs (171 atoms): 556 to 896 s each on 16 vCPUs (AMD EPYC, Intel Xeon)."]}